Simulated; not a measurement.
{"formula": "C9H16B9NO", "space_group": "P-1", "property": "electric field gradients and quadrupole couplings", "method": {"name": "r²SCAN+rVV10", "program": "dft", "known_error": "In our tests on 74 crystals, 83 quadrupole couplings of various elements lay typically 10% from the measured ones, and within 25% four times in five, though small ones can be far off."}, "notes": ["The gradients are for atoms at rest. Vzz is the tensor's principal value of largest size. A coupling is the size of eQVzz/h, for the isotope's tabulated quadrupole moment Q (Stone, IAEA, INDC(NDS)-0833, 2021). A site's number counts its element's sites in the structure's order.", "Our tests had no ²H, and no ¹⁴N in a molecule. Where water or a CH₃, NH₃ or NH₄ group turns, a measured coupling is an average, and can be far smaller.", "The remaining notes are on the crystal's structure and ground state.", "In a crystal of molecules, the gap in r²SCAN+rVV10 was typically 35 to 45% narrower than by G₀W₀ in our tests."], "caution": "Some of these results are doubtful; see the notes after them.", "structure": {"cell": {"a": 6.534, "b": 10.076, "c": 10.051, "alpha": 91.6, "beta": 92.28, "gamma": 106.9}, "sites": [["C", "2i", 0.0501, 0.3064, 0.3946], ["C", "2i", 0.1977, 0.4445, 0.3441], ["C", "2i", 0.3105, 0.2308, 0.9593], ["C", "2i", 0.32, 0.9022, 0.2426], ["C", "2i", 0.353, 0.2203, 0.7143], ["C", "2i", 0.3757, 0.8727, 0.371], ["C", "2i", 0.4098, 0.1912, 0.8436], ["C", "2i", 0.4285, 0.8721, 0.1357], ["C", "2i", 0.4594, 0.1874, 0.6074], ["H", "2i", 0.0274, 0.3082, 0.5009], ["H", "2i", 0.0149, 0.0578, 0.3671], ["H", "2i", 0.1387, 0.6043, 0.1654], ["H", "2i", 0.1183, 0.9053, 0.9246], ["H", "2i", 0.1616, 0.5165, 0.6223], ["H", "2i", 0.1929, 0.3762, 0.8771], ["H", "2i", 0.1925, 0.9494, 0.226], ["H", "2i", 0.2643, 0.6382, 0.9194], ["H", "2i", 0.2235, 0.2659, 0.6967], ["H", "2i", 0.2645, 0.527, 0.4187], ["H", "2i", 0.3639, 0.292, 0.2749], ["H", "2i", 0.2932, 0.8986, 0.455], ["H", "2i", 0.3446, 0.8209, 0.6711], ["H", "2i", 0.3854, 0.8938, 0.0355], ["H", "2i", 0.4122, 0.2071, 0.5069], ["H", "2i", 0.5021, 0.4893, 0.1948], ["B", "2i", 0.0473, 0.1661, 0.3145], ["B", "2i", 0.0511, 0.8115, 0.8447], ["B", "2i", 0.071, 0.583, 0.6829], ["B", "2i", 0.1055, 0.4868, 0.1937], ["B", "2i", 0.1251, 0.6537, 0.8477], ["B", "2i", 0.1283, 0.347, 0.0957], ["B", "2i", 0.1731, 0.7643, 0.7099], ["B", "2i", 0.2312, 0.2307, 0.1828], ["B", "2i", 0.3311, 0.4184, 0.2221], ["O", "2i", 0.3307, 0.1739, 0.0728], ["N", "2i", 0.205, 0.324, 0.96]], "relaxed_in": "r²SCAN+rVV10", "starting_structure": "a measured one from the Crystallography Open Database"}, "values": {"sites": {"C1": {"Vzz_1e21_V_per_m2": -2.49, "asymmetry": 0.17}, "C2": {"Vzz_1e21_V_per_m2": -2.33, "asymmetry": 0.33}, "C3": {"Vzz_1e21_V_per_m2": -3.29, "asymmetry": 0.85}, "C4": {"Vzz_1e21_V_per_m2": 3.16, "asymmetry": 0.03}, "C5": {"Vzz_1e21_V_per_m2": 2.93, "asymmetry": 0.25}, "C6": {"Vzz_1e21_V_per_m2": 3.58, "asymmetry": 0.06}, "C7": {"Vzz_1e21_V_per_m2": -1.86, "asymmetry": 0.83}, "C8": {"Vzz_1e21_V_per_m2": 3.55, "asymmetry": 0.21}, "C9": {"Vzz_1e21_V_per_m2": 3.0, "asymmetry": 0.06}, "H1": {"Vzz_1e21_V_per_m2": 2.91, "asymmetry": 0.05, "isotope": "2H", "quadrupole_coupling_size_MHz": 0.201, "highest_NQR_line_MHz": 0.153}, "H2": {"Vzz_1e21_V_per_m2": 2.01, "asymmetry": 0.05, "isotope": "2H", "quadrupole_coupling_size_MHz": 0.139, "highest_NQR_line_MHz": 0.106}, "H3": {"Vzz_1e21_V_per_m2": 2.03, "asymmetry": 0.02, "isotope": "2H", "quadrupole_coupling_size_MHz": 0.14, "highest_NQR_line_MHz": 0.106}, "H4": {"Vzz_1e21_V_per_m2": 2.0, "asymmetry": 0.03, "isotope": "2H", "quadrupole_coupling_size_MHz": 0.138, "highest_NQR_line_MHz": 0.105}, "H5": {"Vzz_1e21_V_per_m2": 2.06, "asymmetry": 0.01, "isotope": "2H", "quadrupole_coupling_size_MHz": 0.143, "highest_NQR_line_MHz": 0.107}, "H6": {"Vzz_1e21_V_per_m2": 3.63, "asymmetry": 0.12, "isotope": "2H", "quadrupole_coupling_size_MHz": 0.251, "highest_NQR_line_MHz": 0.195}, "H7": {"Vzz_1e21_V_per_m2": 2.87, "asymmetry": 0.05, "isotope": "2H", "quadrupole_coupling_size_MHz": 0.198, "highest_NQR_line_MHz": 0.151}, "H8": {"Vzz_1e21_V_per_m2": 2.07, "asymmetry": 0.01, "isotope": "2H", "quadrupole_coupling_size_MHz": 0.143, "highest_NQR_line_MHz": 0.108}, "H9": {"Vzz_1e21_V_per_m2": 2.88, "asymmetry": 0.08, "isotope": "2H", "quadrupole_coupling_size_MHz": 0.199, "highest_NQR_line_MHz": 0.153}, "H10": {"Vzz_1e21_V_per_m2": 2.9, "asymmetry": 0.05, "isotope": "2H", "quadrupole_coupling_size_MHz": 0.201, "highest_NQR_line_MHz": 0.153}, "H11": {"Vzz_1e21_V_per_m2": 1.25, "asymmetry": 0.54, "isotope": "2H", "quadrupole_coupling_size_MHz": 0.087, "highest_NQR_line_MHz": 0.077}, "H12": {"Vzz_1e21_V_per_m2": 2.83, "asymmetry": 0.04, "isotope": "2H", "quadrupole_coupling_size_MHz": 0.195, "highest_NQR_line_MHz": 0.148}, "H13": {"Vzz_1e21_V_per_m2": 2.05, "asymmetry": 0.03, "isotope": "2H", "quadrupole_coupling_size_MHz": 0.141, "highest_NQR_line_MHz": 0.107}, "H14": {"Vzz_1e21_V_per_m2": 2.86, "asymmetry": 0.05, "isotope": "2H", "quadrupole_coupling_size_MHz": 0.197, "highest_NQR_line_MHz": 0.15}, "H15": {"Vzz_1e21_V_per_m2": 2.86, "asymmetry": 0.06, "isotope": "2H", "quadrupole_coupling_size_MHz": 0.198, "highest_NQR_line_MHz": 0.151}, "H16": {"Vzz_1e21_V_per_m2": 2.11, "asymmetry": 0.04, "isotope": "2H", "quadrupole_coupling_size_MHz": 0.146, "highest_NQR_line_MHz": 0.111}, "B1": {"Vzz_1e21_V_per_m2": 1.22, "asymmetry": 0.94, "Vzz_axis": "at 89° to the line to its nearest atom, an H", "isotope": "11B", "quadrupole_coupling_size_MHz": 1.2, "highest_NQR_line_MHz": 0.684}, "B2": {"Vzz_1e21_V_per_m2": -1.21, "asymmetry": 0.53, "Vzz_axis": "at 18° to the line to its nearest atom, an H", "isotope": "11B", "quadrupole_coupling_size_MHz": 1.19, "highest_NQR_line_MHz": 0.623}, "B3": {"Vzz_1e21_V_per_m2": -1.36, "asymmetry": 0.62, "Vzz_axis": "at 15° to the line to its nearest atom, an H", "isotope": "11B", "quadrupole_coupling_size_MHz": 1.34, "highest_NQR_line_MHz": 0.71}, "B4": {"Vzz_1e21_V_per_m2": -1.33, "asymmetry": 0.66, "Vzz_axis": "towards a neighbouring H", "isotope": "11B", "quadrupole_coupling_size_MHz": 1.3, "highest_NQR_line_MHz": 0.698}, "B5": {"Vzz_1e21_V_per_m2": -0.97, "asymmetry": 0.2, "Vzz_axis": "towards a neighbouring H", "isotope": "11B", "quadrupole_coupling_size_MHz": 0.956, "highest_NQR_line_MHz": 0.481}, "B6": {"Vzz_1e21_V_per_m2": 0.64, "asymmetry": 0.48, "Vzz_axis": "at 26° to its shortest bond (to N)", "isotope": "11B", "quadrupole_coupling_size_MHz": 0.626, "highest_NQR_line_MHz": 0.325}, "B7": {"Vzz_1e21_V_per_m2": -1.21, "asymmetry": 0.88, "Vzz_axis": "at 13° to the line to its nearest atom, an H", "isotope": "11B", "quadrupole_coupling_size_MHz": 1.19, "highest_NQR_line_MHz": 0.666}, "B8": {"Vzz_1e21_V_per_m2": 1.23, "asymmetry": 0.89, "Vzz_axis": "at 61° to the line to its nearest atom, an H", "isotope": "11B", "quadrupole_coupling_size_MHz": 1.21, "highest_NQR_line_MHz": 0.68}, "B9": {"Vzz_1e21_V_per_m2": 1.66, "asymmetry": 0.67, "Vzz_axis": "at 85° to the line to its nearest atom, an H", "isotope": "11B", "quadrupole_coupling_size_MHz": 1.63, "highest_NQR_line_MHz": 0.875}, "O": {"Vzz_1e21_V_per_m2": 13.7, "asymmetry": 0.07, "isotope": "17O", "quadrupole_coupling_size_MHz": 8.47, "highest_NQR_line_MHz": 2.54}, "N": {"Vzz_1e21_V_per_m2": -3.93, "asymmetry": 0.89, "isotope": "14N", "quadrupole_coupling_size_MHz": 1.94, "highest_NQR_line_MHz": 1.89}}}, "ground_state": {"method": "r²SCAN+rVV10", "program": "dft", "energy_above_hull_meV_per_atom": 229, "magnetic_order": "none"}, "notes_on_the_results": {"notes": ["By Löwdin's projections, B3's p orbital along the axis of Vzz holds 0.96 electrons, and the two across it 0.66 each on average; B4's p orbital along the axis of Vzz holds 0.97 electrons, and the two across it 0.69 each on average; B9's p orbital along the axis of Vzz holds 0.64 electrons, and the two across it 0.86 each on average. These counts move charge from anions to cations, so they compare only between sites with like neighbours, and to about 0.03 electron. In our tests such counts followed large changes of a gradient, but not always those of about 10%.", "Where the asymmetry is near 1, Vzz's sign and axis say little.", "The remaining notes are on the crystal's structure and ground state.", "Its volume ends 7% smaller than in the measured structure from which it began. The calculation leaves out thermal and zero-point expansion."]}, "run_times": {"this_property": ["r²SCAN+rVV10 single point with electric field gradients (72 atoms, 72 k-points): 43 s on 16 vCPUs (Intel Xeon).", "r²SCAN+rVV10 single point (72 atoms, 72 k-points): 54 s on 16 vCPUs (Intel Xeon).", "Together these used 26 vCPU-minutes."]}}